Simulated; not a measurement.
{"film": "amorphous In–Ga–Zn oxide (In:Ga:Zn = 2:2:1)", "defect": "one added H", "method": "Plane-wave PAW DFT in VASP 6.6.1, with the potentials In_d, Ga_d_GW, Zn, O and H, at 450 eV, in a periodic amorphous cell of about 72 metal atoms, made self-consistent at the one k-point (¼, ¼, ¼). Each run begins with a rough one in PBEsol, which in a charged cell gives a BRMIX warning, as it starts from neutral atoms. Every run is a single point at a structure that r²SCAN relaxed in our DFT code, in a cell that a learned potential had quenched. A defect's structure is a minimum from a search about one site. It needn't be the lowest there, nor its charge the stable one. The cell has one defect for about 100 O, and a uniform background cancels any charge. Its O are matched to the perfect film's by the least movement, which also names any vacant site, and a distance from the defect is from the nearest of that site and its H. r²SCAN and LAK are meta-GGAs, and HSE06 is a screened hybrid. A quadrupole coupling, as NMR sees it, is C_Q = eQV_zz/h, where V_zz is the largest principal value in size of the electric field gradient at the nucleus, with the atoms at rest and no spin. η is that tensor's asymmetry, from 0 to 1, and near 1 the sign of C_Q means little. Q is 2.85783 for ²H, −25.58 for ¹⁷O, 772 for ¹¹⁵In, 107 for ⁷¹Ga and 122 for ⁶⁷Zn, in mb (Pyykkö, Mol. Phys. 116, 1328, 2018), the last good to 8%. The cores are frozen, so their polarisation is left out. The atoms described are any H, any hydroxyl's O, the nearest metal to any H on metal and, where electrons are trapped, the nearby metal or pair of metals whose spheres gain most s electrons in r²SCAN. Beside an H, those must also match the metals that hold the electrons in our DFT code. If that leaves no O or no metal, the most changed one is added, which is that within 4 Å whose 1s level the defect moves most, up or down. In, Ga and Zn count as bonded to O within 2.65, 2.35 and 2.5 Å, and to H within 2.45, 2.2 and 2.25, and H to O within 1.3.", "film's_making": "The film is modelled by 8 cubic, periodic and stoichiometric cells of 168 atoms, with no surface and no hydrogen of their own. A learned potential cooled each from a melt, at 10 K/ps from 1,900 to 700 K, at no pressure. r²SCAN relaxed the cells to zero pressure, though a cube keeps a shear stress of about 1 GPa, and aged them: it put a vacancy (neutral, and +2) or a proton at each O, or a hydride beside each metal atom, relaxed, undid that and relaxed again, and kept any form that was over 0.04 eV lower with no O–O or metal–metal bond. A wider search can still find lower ones. A sputtered or ALD film isn't made so, and its structure may differ.", "known_errors": "Against PySCF's r²SCAN with all electrons in 11 small molecules, the gradients at In, Ga and Zn were on average 10 to 12% too small with the usual potentials, and 2 to 4% with semicore ones, which free the next s and p shells. With either they were about 4% too small at O, and 3% too large at H. In four cells of amorphous InGaZnO₄, semicore potentials raised In's by 10%, Ga's by 9% and Zn's by 4%. No value here is corrected for that. In five defects' cells with the usual potentials, a cutoff of 600 eV or four k-points moved an element's in r²SCAN by under 1% on average. No larger cell was tried, and no second code has repeated a film.", "lab_check": "Against seven measured couplings of Zn, Ga and O in crystalline oxides and hydroxides, r²SCAN's median miss was 20%, which misses our bar of 15%, LAK's 20% and HSE06's 18%. r²SCAN's were 20 to 26% too small at three Ga, 43% at the one Zn, and up to 17% too large at three O. With semicore potentials, which we tried afterwards, its median miss was 18%. We found none at In or H, or in a film.", "series": "Quadrupole couplings: added H atoms in amorphous In–Ga–Zn oxide (In:Ga:Zn = 2:2:1)", "cell": {"name": "cell 7, site 156", "atoms_with_no_defect": "In28 Ga28 Zn14 O98", "side_Å": 12.85, "film's_density_g/cm³": 5.88}, "charge": "−1", "hydrogen_is": "a hydroxyl", "atoms_within_4_Å_of_the_defect_or_described_below,_by_their_numbers_in_this_cell,_xyz_in_Å": "H 168: 0.00 0.00 0.00; O 100: 0.74 -0.34 0.53; O 149: -1.00 0.49 -1.83; O 163: -1.65 -0.12 1.48; O 156: 1.18 2.05 -0.70; Ga 28: 0.65 1.26 -2.27; In 13: 2.56 0.74 0.40; In 2: 1.22 -2.51 0.18; In 26: -0.02 -0.29 2.85; In 14: -1.69 -1.60 -1.99; O 101: -0.69 -3.05 -0.76; O 116: 0.46 -2.46 2.22; In 17: 0.03 3.33 0.49; Ga 45: 1.81 -1.77 -2.29; Ga 31: -2.85 -1.51 1.17; Ga 47: -2.61 1.45 1.74; O 76: 2.00 0.25 2.81; O 147: 1.80 0.02 -2.97; O 111: -3.25 -1.39 -0.63; In 7: -2.54 1.94 -1.71; O 121: -1.49 2.90 1.88; O 136: 3.52 -1.10 0.99; O 157: 0.06 -2.24 -3.18", "about_this_form": ["Its H is bonded as at charge +1, and metals nearby trap the two further electrons. Except in Ga-rich films with no In, such forms nearly always lie over their site's form at +1 in HSE06, even with the Fermi level at the conduction edge."], "nuclei": [{"nucleus": "²H of atom 168", "is": "a hydroxyl's H", "neighbours_(and_how_many_O_each_metal_has)": "nearest O at 0.969 and 2.14 Å; its O has In at 2.12 Å (6 O), In at 2.25 Å (4 O), In at 2.43 Å (6 O)", "C_Q_MHz": {"r²SCAN": 0.279, "LAK": 0.279, "HSE06": 0.281}, "η": {"r²SCAN": 0.03, "LAK": 0.03, "HSE06": 0.03}}, {"nucleus": "¹⁷O of atom 100", "is": "a hydroxyl's O", "neighbours_(and_how_many_O_each_metal_has)": "In at 2.12 Å (6 O), In at 2.25 Å (4 O), In at 2.43 Å (6 O); H at 0.969 Å", "from_the_defect_Å": 0.97, "in_the_perfect_film": "Ga at 1.85 Å (5 O), In at 2.07 Å (6 O), In at 2.17 Å (6 O)", "moved_from_there_Å": 1.55, "in_the_perfect_film_in_r²SCAN": {"C_Q_MHz": 4.32, "η": 0.66}, "C_Q_MHz": {"r²SCAN": -6.16, "LAK": -6.47, "HSE06": -6.2}, "η": {"r²SCAN": 0.32, "LAK": 0.29, "HSE06": 0.33}}, {"nucleus": "⁷¹Ga of atom 45", "is": "a metal with a share of the trapped electrons", "neighbours": "O at 1.84, 1.92 and 2.02 Å; nearest metal In at 2.64 Å", "from_the_defect_Å": 3.41, "in_the_perfect_film": "O at 1.82, 1.85, 1.94, 1.95 and 2.23 Å; nearest metal In at 3.00 Å", "moved_from_there_Å": 0.16, "s_electrons_gained_in_r²SCAN": 0.14, "in_the_perfect_film_in_r²SCAN": {"C_Q_MHz": -28.0, "η": 0.23}, "C_Q_MHz": {"r²SCAN": 26.0, "LAK": 27.3, "HSE06": 27.1}, "η": {"r²SCAN": 0.86, "LAK": 0.93, "HSE06": 0.88}}, {"nucleus": "¹¹⁵In of atom 2", "is": "a metal with a share of the trapped electrons", "neighbours": "O at 2.17, 2.18, 2.20 and 2.25 Å; nearest metal Ga at 2.64 Å", "from_the_defect_Å": 2.79, "in_the_perfect_film": "O at 2.07, 2.13, 2.15, 2.16, 2.25 and 2.25 Å; nearest metal Ga at 2.98 Å", "moved_from_there_Å": 0.44, "s_electrons_gained_in_r²SCAN": 0.09, "in_the_perfect_film_in_r²SCAN": {"C_Q_MHz": -142, "η": 0.47}, "C_Q_MHz": {"r²SCAN": -283, "LAK": -297, "HSE06": -306}, "η": {"r²SCAN": 0.86, "LAK": 0.82, "HSE06": 0.83}}], "other_atoms_within_4_Å": {"columns": "the atom (and its neighbours), its distance from the defect in Å, C_Q in MHz in the perfect film in r²SCAN, the same here in r²SCAN, LAK and HSE06, and η here in r²SCAN", "rows": ["O 149 (In2Ga) 2.14 6.24 5.37 5.01 5.61 0.23", "O 163 (InGa2) 2.22 4.57 5.22 4.94 5.39 0.18", "O 156 (In2Ga) 2.47 5.99 5.42 5.05 5.63 0.69", "Ga 28 (4 O) 2.68 18.0 -14.4 -14.4 -14.9 0.85", "In 13 (6 O) 2.70 -199 293 290 308 0.57", "In 26 (6 O, was 5 O) 2.86 -151 -208 -205 -217 0.46", "In 14 (6 O) 3.06 236 215 213 224 0.23", "O 101 (In3Zn) 3.22 -2.05 -1.56 -1.59 -1.64 0.50", "O 116 (In2Ga2, was In2Ga) 3.34 3.37 3.53 3.35 3.69 0.41", "In 17 (6 O) 3.37 146 240 239 253 0.42", "Ga 31 (4 O) 3.43 -14.6 -14.0 -14.1 -14.8 0.06", "Ga 47 (4 O) 3.45 16.4 16.5 16.4 16.9 0.92", "O 76 (In4) 3.46 -1.08 2.86 2.65 3.01 0.58", "O 147 (Ga3) 3.47 3.25 3.59 3.36 3.78 0.68", "O 111 (In2Ga) 3.59 4.20 4.31 3.93 4.59 0.50", "In 7 (6 O) 3.63 -206 -160 -158 -169 0.68", "O 121 (InGa2) 3.76 4.55 4.55 4.30 4.73 0.23", "O 136 (In2Ga) 3.82 5.05 3.52 3.28 3.76 0.78", "O 157 (In3Ga) 3.89 -2.69 -2.72 -2.53 -2.90 0.57"]}, "run_times": ["r²SCAN ground state, with core levels and field gradients, in VASP, 2 runs (168 to 169 atoms): 848 to 1,165 s each on 16 vCPUs (AMD EPYC).", "LAK ground state, with core levels and field gradients, in VASP (169 atoms): 954 s on 16 vCPUs (AMD EPYC).", "HSE06 ground state, with core levels and field gradients, in VASP (169 atoms): 3,464 s on 16 vCPUs (Intel Xeon)."]}